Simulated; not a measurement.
{"formula": "Rb2Ag2SrI6", "space_group": "C2/m", "property": "relaxed structure and formation energy", "method": {"name": "r²SCAN+rVV10", "program": "our DFT code"}, "notes": ["A learned potential took the relaxation's first steps, and DFT finished it. No distortion of lower symmetry was looked for, except any that an order of spins or orbitals brings, so the crystal may be unstable against one.", "The values with spin–orbit coupling rest on a further run, with no atom moved. All the others leave it out. In our tests on six compounds, our DFT code and VASP differed by 0.01 eV per atom on average in the coupling's effect on the formation energy.", "The hull is built from a list of measured and predicted phases of these elements, in the same method. Most of those were relaxed by a learned potential and then loosely by DFT, which in a few left the potential's cell as it was.", "In our tests the cohesive energies of 22 transition metals missed by 0.4 eV per atom on average, and a compound carries its elements' errors in proportion.", "A label such as I1 counts that element's sites, in the structure's order.", "The formation energy is relative to bcc Rb, fcc Ag, fcc Sr (ferromagnetic in r²SCAN+rVV10, unlike the real metal; the moments lower that metal by about 8 meV per Sr atom) and solid I₂.", "Our list of phases has no other structure of this formula, so none was compared.", "r²SCAN+rVV10 puts Cu's and Ag's filled d levels too high, so such a compound's gap is typically 1 to 2 eV too narrow, and can close."], "values": {"formation_energy_eV_per_atom": -1.191, "energy_above_hull_meV_per_atom": 77, "cohesive_energy_eV_per_atom": 2.89, "band_gap_eV": 2.81, "gap_is_direct": false, "least_direct_gap_eV": 2.96, "density_g_per_cm3": 4.28, "volume_Å3_per_atom": 43.55, "magnetic_order": "none", "formation_energy_with_spin_orbit_eV_per_atom": -1.177, "band_gap_with_spin_orbit_eV": 2.74, "least_direct_gap_with_spin_orbit_eV": 2.8, "dimensions_of_bonding": 3, "is_polar": false, "nearest_neighbours_Å": {"Ag–I": 2.72, "Sr–I": 3.24, "Rb–I": 3.6}, "neighbours": {"Rb": "5 I (1 at 3.60, 2 at 3.67 and 2 at 3.71 Å) [distorted RbI₅ square pyramid]", "Ag": "3 I (1 at 2.72 and 2 at 2.79 Å) and 1 Ag at 2.86 Å [AgI₃, with angles of 99 and 127°]", "Sr": "6 I (2 at 3.24 and 4 at 3.25 Å) [SrI₆ octahedron, angles 84 to 96°]", "I1": "1 Ag at 2.72 Å, 1 Sr at 3.24 Å and 1 Rb at 3.60 Å", "I2": "1 Ag at 2.79 Å, 1 Sr at 3.25 Å and 2 Rb at 3.67 and 3.71 Å"}, "lowest_mixture_of_other_formulas": [{"formula": "Rb2AgI3", "space_group": "Pnma", "share_of_atoms": 0.409, "formation_energy_eV_per_atom": -1.249, "structure_is_from": "the Materials Project"}, {"formula": "RbSr2I5", "space_group": "P2_1/c", "share_of_atoms": 0.364, "formation_energy_eV_per_atom": -1.914, "structure_is_from": "the Materials Project"}, {"formula": "AgI", "space_group": "P6_3mc", "share_of_atoms": 0.227, "formation_energy_eV_per_atom": -0.269, "structure_is_from": "the Materials Project"}], "energy_above_that_mixture_meV_per_atom": 77}, "structure": {"cell": {"a": 15.396, "b": 8.576, "c": 8.426, "beta": 120.55}, "sites": [["Rb", "4i", 0.2461, 0, 0.7037], ["Ag", "4i", 0.4417, 0, 0.3029], ["Sr", "2a", 0, 0, 0], ["I", "4i", 0.2365, 0, 0.122], ["I", "8j", 0.0658, 0.2526, 0.3286]], "relaxed_in": "r²SCAN+rVV10", "before_relaxation": {"source": "a calculated one from the Alexandria database", "space_group": "C2/m", "cell": {"a": 15.298, "b": 8.838, "c": 8.823, "beta": 120.13}, "sites": [["Rb", "4i", 0.2393, 0, 0.6976], ["Ag", "4i", 0.4492, 0, 0.297], ["Sr", "2a", 0, 0, 0], ["I", "4i", 0.2402, 0, 0.1141], ["I", "8j", 0.0654, 0.2473, 0.3198]]}}, "notes_on_the_results": {"notes": ["Through its 3 I, Ag shares corners with 3 Sr. Through its 6 I, Sr shares corners with 6 Ag. That count leaves out Rb.", "No moments survive from a start with parallel spins.", "The band gap is indirect, from the zone-boundary point k = (0, 0, 0.5) to Γ. The least direct gap lies at a point near k = (0, 0, 0.07). Here k is in the reciprocal axes of the conventional cell."], "on_the_method": {"known_error": "On compounds with a large volume per atom in our tests, it missed measured formation enthalpies by 0.06 eV per atom and volumes by 1.7% on average. Its competing phases and elements may have used any of our builds. Put on one zero, their energies agreed within 0.13 meV per atom in nine of ten, but about one magnetic run in fifty ended in another state."}}, "run_times": {"relaxation_and_ground_state": ["The learned potential PET-MAD, first guess at the structure, which DFT may not use (11 atoms): 14 s on 4 vCPUs (AMD EPYC).", "Our DFT code, r²SCAN+rVV10 single point, 2 runs (11 atoms): 16 s (16 k-points) and 29 s (24 k-points, spin-polarised) on 4 vCPUs (Intel Xeon).", "Our DFT code, r²SCAN+rVV10 relaxation, 2 runs (11 atoms): 8 s (24 k-points, 7 steps) and 15 s (96 k-points, 2 steps) on 16 vCPUs.", "Our DFT code, r²SCAN+rVV10 single point with band energies, 2 runs (11 atoms, 24 k-points): 10 s (bands at 21 k-points) and 15 s (bands at 65 k-points) on 16 vCPUs (Intel Xeon).", "Our DFT code, r²SCAN+rVV10 single point with band energies (11 atoms, 24 k-points, bands at 15 k-points): 32 s on 4 vCPUs (Intel Xeon).", "Our DFT code, r²SCAN+rVV10+SOC single point with band energies (11 atoms, 16 k-points, bands at 11 k-points): 33 s on 16 vCPUs (Intel Xeon).", "Together these used 28 vCPU-minutes."]}}